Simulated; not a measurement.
{"formula": "La2Pd3Zn", "space_group": "Fmmm", "property": "optical response and colour of a metal", "method": {"name": "r²SCAN", "program": "dft", "known_error": "In our tests on 21 metals, its reflectance near 633 nm missed the measured one by 4 percentage points in the median, but by 19 to 28 in copper, TiN and AuAl₂, and in an earlier test by 38 in VN."}, "notes": ["The spectrum is that of independent particles, without local fields or spin–orbit coupling. The free electrons' damping isn't calculated, but taken as 0.1 eV. The transitions between bands are smeared by 0.1 eV, and their lifetimes, which would smooth peaks and dips, are left out.", "A reflectance is a flat surface's at normal incidence, and the colour is that of its mirror reflection in daylight. They and ε are means over polarisations. The film is free-standing and has that mean ε, and the sunlight is AM1.5G. The sphere is far smaller than the wavelength, and a value for a range is a mean over photon energy. The dip is the lowest clear local minimum from 390 to 750 nm, and its place is only rough.", "r²SCAN misplaces the f levels of La, so the transitions from or to them are unreliable.", "The lowest plasmon is taken as the first energy at which ε₁ rises through zero with an ε₂ under 2, or under 5 if that zero is sharp. The strongest peak of energy loss can lie far higher. Over 8 eV ε₁ often grazes zero, so the plasmon can be many eV wide, and another zero could have counted. Its energy hasn't been tested against measurement."], "structure": {"cell": {"a": 7.71, "b": 9.196, "c": 15.243}, "sites": [["La", "8f", 0.25, 0.25, 0.25], ["La", "8g", 0.2474, 0, 0], ["Pd", "8i", 0, 0, 0.167], ["Pd", "16m", 0, 0.236, 0.4117], ["Zn", "8i", 0, 0, 0.3309]], "relaxed_in": "r²SCAN", "starting_structure": "a calculated one from the Alexandria database"}, "values": {"unscreened_plasma_energy_of_free_electrons_eV": 3.53, "least_unscreened_plasma_energy_over_polarisations_eV": 3.04, "polarisation_of_plasmon_and_onset": "along b", "lowest_plasmon_eV": 10.34, "interband_onset_eV": null, "reflectance_percent": {"450 nm": 47, "550 nm": 46, "633 nm": 46, "650 nm": 47}, "permittivity_at_633_nm": {"ε1": 1.3, "ε2": 14}, "dip_in_reflectance": {"wavelength_nm": 510, "reflectance_percent": 44}, "interband_ε2": {"0.5 eV": 49, "0.75 eV": 37, "1 eV": 34, "1.25 eV": 22, "1.5 eV": 17, "2 eV": 14, "3 eV": 13, "5 eV": 5.7}, "colour_CIELAB": {"L*": 74, "a*": 2, "b*": -1, "C*": 2}, "sunlight_absorbed_by_an_opaque_piece_percent": 45, "daylight_through_a_10_nm_film_percent": 32, "width_of_hyperbolic_range_eV": 0.0, "absorption_of_a_small_sphere_in_water_um2_per_um3": {"400 to 700 nm": 17, "700 to 1350 nm": 7.0}, "mean_interband_ε2_from_800_to_2500_nm": 30}, "ground_state": {"method": "r²SCAN", "program": "dft", "energy_above_hull_meV_per_atom": 40, "magnetic_order": "none"}, "notes_on_the_results": {"notes": ["The free electrons' plasma energy is 3.53 eV (3.0 along a, 3.9 along b and 3.6 along c). The plasmon is given for light polarised along b, where the crystal conducts best. That polarisation's ε₁ first rises through zero at 1.95 eV, but with an ε₂ of 11 that is too damped to count as a plasmon. The lowest zero that is sharp, or has little loss, is the plasmon at 10.34 eV.", "For light polarised along b, the ε₂ of the transitions between bands is already over 1 at 0.3 eV, the lowest energy that is looked at, so no onset is given. A clear window, in which it stays under 1 just above the plasmon, is looked for only where the plasmon lies under 5 eV.", "At 633 nm, by axis, ε is 5.0 + 15i along a, 0.16 + 11i along b and −1.3 + 16i along c. Depending on the polarisation, it reflects 44% along a, 44% along b and 51% along c, a contrast of 8 points by the unrounded values.", "The absorption of a small sphere of it in water has no strong, clear peak between 0.5 and 5 eV, but rises to 92 μm² per μm³ by 5 eV. The sphere's plasmon needs ε₁ near −3.5 and a small ε₂.", "From 1.14 eV to 2.37 eV, ε₁ is negative for one polarisation and positive for another, and that is the widest of several such stretches. But to count as hyperbolic it has to be larger in size than ε₂ in both, and no such range is 0.05 eV wide. Within that stretch it comes nearest at 1.80 eV, where ε is 4.4 + 14i along a, −3.4 + 11i along b and −1.1 + 15i along c."]}, "run_times": {"this_property": ["r²SCAN single point with independent-particle optics (12 atoms, 245 k-points, 245 bands, k·p interpolation between the k-points): 6.5 min on 4 vCPUs (Intel Xeon)."]}}